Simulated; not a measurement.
{"formula": "C19H38O7", "space_group": "P1", "property": "spin–orbit splittings at the band edges", "method": {"name": "r²SCAN with spin–orbit coupling", "program": "dft", "known_error": "In our tests on 11 semiconductors with no atom heavier than tellurium, r²SCAN's split-off energies were typically 5% under the measured ones (in Carrier and Wei, arXiv:cond-mat/0403409), while its gaps are usually too narrow, and its spin splittings have had only one test against measurement (Sakano et al., arXiv:1205.3005)."}, "notes": ["The bands, and so the gap, were made self-consistent with spin–orbit coupling, with no atom moved.", "Coordinates of k are in the reciprocal axes of the conventional cell.", "The remaining notes are on the crystal's structure and ground state.", "In a crystal of molecules, the gap in r²SCAN+rVV10 was typically 35 to 45% narrower than by G₀W₀ in our tests."], "structure": {"cell": {"a": 5.649, "b": 7.119, "c": 12.615, "alpha": 74.35, "beta": 82.54, "gamma": 69.3}, "sites": [["C", "1a", 0, 0, 0], ["C", "1a", 0.0045, 0.9961, 0.7662], ["C", "1a", 0.0505, 0.7882, 0.6156], ["C", "1a", 0.0966, 0.3104, 0.8691], ["C", "1a", 0.0941, 0.0331, 0.0998], ["C", "1a", 0.1019, 0.7981, 0.8558], ["C", "1a", 0.2032, 0.8293, 0.9528], ["C", "1a", 0.5781, 0.3105, 0.6311], ["C", "1a", 0.6844, 0.3586, 0.7228], ["C", "1a", 0.6803, 0.3539, 0.9697], ["C", "1a", 0.6804, 0.0414, 0.5139], ["C", "1a", 0.7646, 0.3865, 0.0719], ["C", "1a", 0.7794, 0.1452, 0.5822], ["C", "1a", 0.7986, 0.1646, 0.8144], ["C", "1a", 0.8816, 0.1824, 0.1538], ["C", "1a", 0.89, 0.9538, 0.6762], ["C", "1a", 0.8957, 0.2072, 0.9124], ["C", "1a", 0.8915, 0.8325, 0.5152], ["C", "1a", 0.9779, 0.2328, 0.5137], ["H", "1a", 0.0059, 0.4634, 0.8172], ["H", "1a", 0.0798, 0.2804, 0.5635], ["H", "1a", 0.0867, 0.6311, 0.6662], ["H", "1a", 0.1177, 0.1221, 0.4722], ["H", "1a", 0.1638, 0.0501, 0.7305], ["H", "1a", 0.1646, 0.8828, 0.1588], ["H", "1a", 0.1836, 0.3335, 0.9344], ["H", "1a", 0.2357, 0.8057, 0.5894], ["H", "1a", 0.2481, 0.2217, 0.8218], ["H", "1a", 0.1685, 0.5822, 0.3174], ["H", "1a", 0.2531, 0.0918, 0.0763], ["H", "1a", 0.2516, 0.6809, 0.8221], ["H", "1a", 0.2409, 0.6862, 0.0194], ["H", "1a", 0.2875, 0.0112, 0.2867], ["H", "1a", 0.3604, 0.6625, 0.3562], ["H", "1a", 0.4206, 0.2537, 0.6655], ["H", "1a", 0.5083, 0.9874, 0.3546], ["H", "1a", 0.5185, 0.8804, 0.9749], ["H", "1a", 0.5001, 0.4521, 0.5671], ["H", "1a", 0.502, 0.2929, 0.3957], ["H", "1a", 0.5071, 0.0169, 0.5557], ["H", "1a", 0.5323, 0.4735, 0.7572], ["H", "1a", 0.5253, 0.291, 0.9936], ["H", "1a", 0.6077, 0.5044, 0.9123], ["H", "1a", 0.6025, 0.4844, 0.1122], ["H", "1a", 0.6466, 0.1009, 0.8477], ["H", "1a", 0.7275, 0.9062, 0.7163], ["H", "1a", 0.7352, 0.1122, 0.187], ["H", "1a", 0.7207, 0.7101, 0.2716], ["H", "1a", 0.827, 0.4315, 0.6868], ["H", "1a", 0.8129, 0.7104, 0.52], ["H", "1a", 0.841, 0.8137, 0.1052], ["H", "1a", 0.9029, 0.468, 0.0488], ["H", "1a", 0.8654, 0.1886, 0.3097], ["H", "1a", 0.8856, 0.37, 0.45], ["H", "1a", 0.8934, 0.499, 0.2421], ["H", "1a", 0.9464, 0.7375, 0.8854], ["H", "1a", 1.0041, 0.8464, 0.4381], ["O", "1a", 0.3325, 0.5385, 0.3505], ["O", "1a", 0.4326, 0.8698, 0.9159], ["O", "1a", 0.4381, 0.9067, 0.3234], ["O", "1a", 0.6248, 0.1508, 0.4018], ["O", "1a", 0.7905, 0.9234, 0.0381], ["O", "1a", 0.8876, 0.6377, 0.2429], ["O", "1a", 0.979, 0.2161, 0.2455]], "relaxed_in": "r²SCAN+rVV10", "starting_structure": "a measured one from the Crystallography Open Database"}, "values": {"r²SCAN_gap_without_the_coupling_eV": 5.21, "r²SCAN_gap_with_the_coupling_eV": 5.21, "valence_top_at": "Γ", "conduction_bottom_at": "zone-boundary point k = (0, 0, 0.5)", "valence_spin_splitting_meV": 0, "valence_spin_splitting_coefficient_α_eV_Å": "under 0.05", "conduction_spin_splitting_meV": 0, "conduction_spin_splitting_coefficient_α_eV_Å": "under 0.05"}, "ground_state": {"method": "r²SCAN+rVV10", "program": "dft", "energy_above_hull_meV_per_atom": 84, "magnetic_order": "none"}, "notes_on_the_results": {"notes": ["Without the coupling, neither edge is a threefold level that lies clear of the other bands, so no split-off energy is given.", "Spins at the valence edge: the band's two branches lie within 1 meV of each other. Near Γ they have no splitting that is linear in k, or one with a coefficient under 0.05 eV Å.", "Spins at the conduction edge: the band's two branches lie within 1 meV of each other. Near the zone-boundary point k = (0, 0, 0.5) they have no splitting that is linear in k, or one with a coefficient under 0.05 eV Å.", "The remaining notes are on the crystal's structure and ground state.", "Its volume ends 7% smaller than in the measured structure from which it began. The calculation leaves out thermal and zero-point expansion."]}, "run_times": {"this_property": ["r²SCAN single point, 2 runs (64 atoms): 11 s (24 k-points) and 35 s (100 k-points) on 16 vCPUs (AMD EPYC).", "r²SCAN single point with band energies, 2 runs (64 atoms, 24 k-points): 12 s (bands at 17 k-points) and 46 s (bands at 107 k-points) on 16 vCPUs (AMD EPYC).", "r²SCAN+SOC single point with band energies (64 atoms, 24 k-points, with a search for the band edges over many further k-points): 99 s on 16 vCPUs (AMD EPYC).", "Together these used 54 vCPU-minutes."]}}